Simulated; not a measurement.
{"formula": "CaY2MgO", "space_group": "P4/mmm", "property": "optical response and colour of a metal", "method": {"name": "r²SCAN", "program": "dft", "known_error": "In our tests on 21 metals, its reflectance near 633 nm missed the measured one by 4 percentage points in the median, but by 19 to 28 in copper, TiN and AuAl₂, and in an earlier test by 38 in VN."}, "notes": ["The spectrum is that of independent particles, without local fields or spin–orbit coupling. The free electrons' damping isn't calculated, but taken as 0.1 eV. The transitions between bands are smeared by 0.1 eV, and their lifetimes, which would smooth peaks and dips, are left out.", "A reflectance is a flat surface's at normal incidence, and the colour is that of its mirror reflection in daylight. They and ε are means over polarisations. The film is free-standing and has that mean ε, and the sunlight is AM1.5G. The sphere is far smaller than the wavelength, and a value for a range is a mean over photon energy. The dip is the lowest clear local minimum from 390 to 750 nm, and its place is only rough.", "The lowest plasmon is taken as the first energy at which ε₁ rises through zero with an ε₂ under 2, or under 5 if that zero is sharp. The strongest peak of energy loss can lie far higher. Over 8 eV ε₁ often grazes zero, so the plasmon can be many eV wide, and another zero could have counted. Its energy hasn't been tested against measurement."], "values": {"unscreened_plasma_energy_of_free_electrons_eV": 2.04, "least_unscreened_plasma_energy_over_polarisations_eV": 1.19, "polarisation_of_plasmon_and_onset": "across c", "lowest_plasmon_eV": 8.36, "interband_onset_eV": null, "reflectance_percent": {"450 nm": 53, "550 nm": 49, "633 nm": 48, "650 nm": 47}, "permittivity_at_633_nm": {"ε1": 3.5, "ε2": 17}, "dip_in_reflectance": {"wavelength_nm": 740, "reflectance_percent": 39}, "interband_ε2": {"0.5 eV": 33, "0.75 eV": 25, "1 eV": 23, "1.25 eV": 21, "1.5 eV": 12, "2 eV": 17, "3 eV": 7.1, "5 eV": 2.8}, "colour_CIELAB": {"L*": 76, "a*": -1, "b*": -4, "C*": 4}, "sunlight_absorbed_by_an_opaque_piece_percent": 50, "daylight_through_a_10_nm_film_percent": 28, "width_of_hyperbolic_range_eV": 0.0, "absorption_of_a_small_sphere_in_water_um2_per_um3": {"400 to 700 nm": 22, "700 to 1350 nm": 7.8}, "mean_interband_ε2_from_800_to_2500_nm": 22}, "structure": {"cell": {"a": 4.842, "c": 4.949}, "sites": [["Ca", "1a", 0, 0, 0], ["Y", "2e", 0, 0.5, 0.5], ["Mg", "1c", 0.5, 0.5, 0], ["O", "1b", 0, 0, 0.5]], "relaxed_in": "r²SCAN", "starting_structure": "a calculated one from the Alexandria database"}, "ground_state": {"method": "r²SCAN", "program": "dft", "energy_above_hull_meV_per_atom": 87, "magnetic_order": "none"}, "notes_on_the_results": {"notes": ["The free electrons' plasma energy is 2.04 eV (2.3 across c and 1.2 along c). The plasmon is given for light polarised across c, where the crystal conducts best. That polarisation's ε₁ first rises through zero at 0.58 eV, but with an ε₂ of 25 that is too damped to count as a plasmon. The lowest zero that is sharp, or has little loss, is the plasmon at 8.36 eV.", "Up to 8 eV, the mean ε₂ of the transitions between bands has local peaks of 17 at 2.0 eV, 5.0 at 5.7 eV and 2.7 at 7.4 eV. For light polarised across c, the ε₂ of the transitions between bands is already over 1 at 0.3 eV, the lowest energy that is looked at, so no onset is given. A clear window, in which it stays under 1 just above the plasmon, is looked for only where the plasmon lies under 5 eV.", "At 633 nm, depending on the polarisation, it reflects 50% across c and 44% along c, a contrast of 5 points by the unrounded values.", "Between 0.5 and 5 eV, a small sphere of it in water absorbs with its most prominent peak at 4.36 eV, where its cross-section for each volume is 98 μm² per μm³ and ε is −2.5 + 3.4i for the polarisation that absorbs most. The sphere's plasmon needs ε₁ near −3.5 and a small ε₂.", "From 4.75 eV to 5.74 eV, ε₁ is negative for one polarisation and positive for another, and that is the widest of several such stretches. But to count as hyperbolic it has to be larger in size than ε₂ in both, and no such range is 0.05 eV wide. Within that stretch it comes nearest at 5.06 eV, where ε is 0.71 + 2.8i across c and −0.74 + 2.8i along c."]}, "run_times": {"this_property": ["r²SCAN single point with independent-particle optics (5 atoms, 500 k-points, 75 bands, k·p interpolation between the k-points): 40 s on 4 vCPUs (AMD EPYC)."]}}